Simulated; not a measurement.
{"formula": "C4H12CuN8", "space_group": "P-1", "property": "orbital make-up of the electronic states", "method": {"name": "r²SCAN+rVV10, with Löwdin's projections of the states", "program": "our DFT code", "known_error": "In our tests on 61 crystals, our DFT code and VASP agreed within 0.05 eV on a centre and 1 point on a share nine times in ten, but another choice of orbitals often changes a share by 10 to 60% of itself, and typically moves a centre by 0.1 eV, or by 0.3 for an early metal's d and 0.7 for a metal's p."}, "notes": ["Our DFT code projects the states on free atoms' orbitals, made orthogonal by Löwdin's method, and our own script averages over energy, so counts and shares are approximate.", "A shell's centre is the mean energy of the middle 80% of its filled states, over all its element's atoms, and its marks are the means around their 10% and 90% points. Its count includes its share of the bonds, so a formally empty shell has one too.", "What a shell has below the lowest energy that is counted, as in the 2s bands of N, O and F, is left out, so its count can be short.", "Energies are from the valence-band top, and states are counted down to −12 eV. A shell may have gaps between its marks, so its centre is a mean and needn't be a level. Weight in a distant band can pull a mark far out, and the centre too.", "The shares of the highest filled and the lowest empty state are means over any states that are degenerate with them. Those within 0.3 eV can differ, since a flatter band nearby can outweigh that state.", "The rest of the states lies in shells that aren't named, such as most elements' outer s, or in no orbital, as between the atoms. Most metals' empty p shells aren't projected on, so their neighbours' counts and shares take in part of that weight.", "The remaining notes are on the crystal's structure and ground state.", "r²SCAN makes azides too stable beside N₂. So an azide can seem stable though the real one would release energy by giving off N₂.", "Without a U, the gap in r²SCAN+rVV10 of a compound with moments on an open d shell can be several times too narrow.", "r²SCAN+rVV10 can choose the wrong magnetic order, or give one to a crystal that really has none."], "caution": "The crystal's structure or ground state is in some doubt; see the notes after the results.", "values": {"filled_shells": {"Cu 3d": {"electrons_per_atom": 9.3, "centre_eV": -2.3, "lower_mark_eV": -4.4, "upper_mark_eV": -0.9}, "C 2p": {"electrons_per_atom": 2.9, "centre_eV": -5.86, "lower_mark_eV": -8.8, "upper_mark_eV": -3.7}, "N 2p": {"electrons_per_atom": 3.4, "centre_eV": -5.27, "lower_mark_eV": -8.4, "upper_mark_eV": -0.9}, "H 1s": {"electrons_per_atom": 0.6, "centre_eV": -5.93, "lower_mark_eV": -9.6, "upper_mark_eV": -3.4}}, "shares_within_0.3_eV_of_the_valence_band_top_percent": {"N 2p": 61, "Cu 3d": 30, "H 1s": 3, "C 2p": 1, "the rest": 5}, "shares_within_0.3_eV_of_the_conduction_band_bottom_percent": {"Cu 3d": 49, "N 2p": 39, "H 1s": 3, "C 2p": 1, "the rest": 8}, "shares_of_the_highest_filled_state_percent": {"N 2p": 65, "Cu 3d": 27, "H 1s": 2, "C 2p": 1, "the rest": 5}, "shares_of_the_lowest_empty_state_percent": {"Cu 3d": 50, "N 2p": 38, "H 1s": 3, "C 2p": 1, "the rest": 8}}, "structure": {"cell": {"a": 6.665, "b": 7.089, "c": 9.967, "alpha": 109.15, "beta": 93.19, "gamma": 101.29}, "sites": [["Cu", "2i", 0.1898, 0.1986, 0.0607], ["C", "2i", 0.1341, 0.2347, 0.363], ["C", "2i", 0.1409, 0.5615, 0.3101], ["C", "2i", 0.2189, 0.4651, 0.4116], ["C", "2i", 0.4426, 0.118, 0.2845], ["N", "2i", 0.1098, 0.2628, 0.8835], ["N", "2i", 0.1769, 0.9084, 0.9346], ["N", "2i", 0.2241, 0.2619, 0.7955], ["N", "2i", 0.2256, 0.4974, 0.1734], ["N", "2i", 0.229, 0.1209, 0.2403], ["N", "2i", 0.2997, 0.8141, 0.9527], ["N", "2i", 0.3301, 0.2638, 0.7073], ["N", "2i", 0.4175, 0.7184, 0.9656], ["H", "2i", 0.0273, 0.4851, 0.7126], ["H", "2i", 0.032, 0.8027, 0.6712], ["H", "2i", 0.1614, 0.1805, 0.4522], ["H", "2i", 0.1409, 0.9738, 0.2019], ["H", "2i", 0.1752, 0.5351, 0.5174], ["H", "2i", 0.1823, 0.7294, 0.3594], ["H", "2i", 0.1624, 0.5558, 0.105], ["H", "2i", 0.3811, 0.5597, 0.1905], ["H", "2i", 0.3875, 0.5018, 0.4248], ["H", "2i", 0.453, 0.0821, 0.3832], ["H", "2i", 0.4562, 0.7328, 0.6974], ["H", "2i", 0.4953, 0.0028, 0.2012]], "relaxed_in": "r²SCAN+rVV10", "starting_structure": "a measured one from the Crystallography Open Database"}, "ground_state": {"method": "r²SCAN+rVV10", "program": "our DFT code", "energy_above_hull_meV_per_atom": 261, "magnetic_order": "antiferromagnetic"}, "notes_on_the_results": {"notes": ["The remaining notes are on the crystal's structure and ground state.", "The crystal's relaxation moved far from the starting structure.", "Its volume ends 8% smaller than in the measured structure from which it began. The calculation leaves out thermal and zero-point expansion."]}, "run_times": {"this_property": ["Our DFT code, r²SCAN+rVV10 single point with density of states (100 atoms, 3×3×3 k-mesh, 252-point k-mesh for the density of states, spin-polarised): 6.5 min on 16 vCPUs (AMD EPYC)."]}}